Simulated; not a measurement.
{"formula": "MgCd3Te4", "space_group": "P-43m", "property": "lattice thermal conductivity", "of": {"temperature_K": 600}, "method": {"name": "the phonons' Boltzmann equation with three-phonon, four-phonon and isotope scattering, and wave-like tunnelling between branches, on forces from r²SCAN+rVV10", "program": "The DFT code, phono3py 4.13 and FourPhonon 1.3, with our own scripts for the force constants", "known_error": "In our tests near 300 K, some in PBEsol, crystals that were too anharmonic for this method or had imaginary modes came out at 0.3 to 4 times the measured value."}, "notes": ["The conductivity is the ordered model's. Scattering by disorder is left out, so the disordered alloy's may be several times lower, above all where it mixes unlike masses.", "Wavevectors q are in the reciprocal axes of the conventional cell.", "The values leave out spin–orbit coupling.", "The remaining notes are on the crystal's structure and ground state.", "The gap in r²SCAN+rVV10 is typically 20 to 30% too narrow, by our tests.", "With spin–orbit coupling a gap in r²SCAN+rVV10 is usually too narrow, so it needn't be nearer the real one than the gap without."], "caution": "Some of these results are doubtful; see the notes after them.", "structure": {"cell": {"a": 6.496}, "sites": [["Mg", "1a", 0, 0, 0], ["Cd", "3c", 0, 0.5, 0.5], ["Te", "4e", 0.2472, 0.2472, 0.2472]], "relaxed_in": "r²SCAN+rVV10", "starting_structure": "an ordered model of a disordered alloy, made by putting other elements into a structure from the Materials Project or the Crystallography Open Database and relaxing it with the learned potential PET-OMat"}, "values": {"conductivity_W_per_m_K": null}, "ground_state": {"method": "r²SCAN+rVV10", "program": "dft", "energy_above_hull_meV_per_atom": 2, "magnetic_order": "none"}, "notes_on_the_results": {"notes": ["The conductivity isn't settled, since in displacements as large as thermal motion's at 600 K the cubic forces are 33.2% of the harmonic ones, and we trust force constants of the lattice at rest only up to 30%. Its phonons' widths are on average 5.1% of their frequencies. The fitted force constants give no imaginary phonon.", "The solution itself came to 1.70 W/(m K), as a mean over directions. That and the figures below may be far off, and count as no values. In our tests, crystals that were too anharmonic mostly came out at 0.4 to 0.9 times their measured conductivities, but CuI at 4 times. The force constants were fitted to the forces in 78 randomly displaced supercells, with Born charges found by perturbation theory with r²SCAN.", "The heat capacity is 1.20 MJ/(m³ K). In displacements as large as classical thermal motion's, the cubic forces are 33% of the harmonic ones. The strongest bonds set that figure, which says little of a loosely held atom. Over all the modes, most of which carry little heat, the phonons' widths are on average 5.1% of their frequencies, and would be 2.3% without four-phonon scattering. Four-phonon collisions make 42% of the scattering of those that carry the heat.", "Half of the heat is carried by phonons below 22 cm⁻¹, and nine tenths below 58, in a spectrum that reaches 262 and whose widest gap runs from 159 to 246. Half is carried by free paths of over 54 nm, in modes that hold 0.71% of the heat capacity. Half is carried by phonons that are faster than 1.6 km/s, and half by those that live longer than 37 ps. These medians follow whichever modes still carry the heat, so more scattering can raise them.", "By frequency, in steps of 10 cm⁻¹ from zero, the shares of the heat are 16, 27, 29, 10, 6, 3, 2, 1 and 1%, with 5% above 90. By branch, counted from the lowest at each wavevector, the first 6 carry 31, 29, 17, 1, 1 and 3%, and the other 18 together 17%.", "These are the 8 modes with the largest shares of the heat on this mesh of 1,331 wavevectors, each with its number of equivalent wavevectors, its frequency, speed and lifetime, and their joint share: branch 3 at q = (1/11, 0, 0), ×6, 15 cm⁻¹, 3.1 km/s, 92 ps, 7.1%; branch 2 at q = (1/11, 0, 0), ×6, 8 cm⁻¹, 1.8 km/s, 280 ps, 7.0%; branch 1 at q = (1/11, 0, 0), ×6, 8 cm⁻¹, 1.8 km/s, 280 ps, 7.0%; branch 3 at q = (1/11, 1/11, 0), ×12, 22 cm⁻¹, 3.3 km/s, 41 ps, 6.0%; branch 1 at q = (2/11, 1/11, 0), ×24, 14 cm⁻¹, 1.7 km/s, 56 ps, 3.6%; branch 2 at q = (1/11, 1/11, 0), ×12, 14 cm⁻¹, 1.9 km/s, 64 ps, 3.2%; branch 2 at q = (2/11, 1/11, 0), ×24, 20 cm⁻¹, 1.7 km/s, 50 ps, 2.9%; branch 1 at q = (3/11, 2/11, 1/11), ×48, 22 cm⁻¹, 1.3 km/s, 37 ps, 2.3%. The modes nearest Γ also stand for the longer waves that the mesh misses, so their shares, and those of the lowest frequencies, depend on the mesh. The four-phonon rates are sampled at random, so the lifetime and share of a mode that is scattered mostly that way can be far off.", "It would be 91% higher without four-phonon scattering, the same with one isotope of each element, and 1% lower by relaxation times, which treat every collision as resisting the flow. The rise without four-phonon scattering is more than those collisions' share suggests, partly since it rests on modes with little other scattering, which are sampled coarsely. Tunnelling between modes gives 7% of it, or 0.12 W/(m K), which is left out of the shares of the heat above. Tunnelling isn't calculated again for any figure in grains, with one isotope or without four-phonon scattering. Our own correction for the longest sound waves, which phono3py's mesh samples poorly, gives 13% of the conductivity. In grains of 100 nm, whose walls scatter every phonon, it is 1.06 W/(m K), or 62% as much.", "At 600 K its phonons are strongly damped. Heat then also shifts their frequencies, which is left out, and can change the value by a third or more.", "A separate calculation of its harmonic spectrum, by frozen waves, found no imaginary mode at its own wavevectors."]}, "run_times": {"this_property": ["Drawing of randomly displaced supercells: 1 s on 4 vCPUs (Intel Xeon).", "r²SCAN+rVV10 single point, 58 runs: from 9 s (24 atoms, 12 k-points) to 56 s (40 atoms, 6 k-points) on 16 vCPUs, summing to 15 min.", "r²SCAN+rVV10 single point, 24 runs: from 17 s (32 atoms, 4 k-points) to 27 s (24 atoms, 9 k-points) on 4 vCPUs (AMD EPYC), summing to 8.0 min.", "r²SCAN DFPT permittivity and Born charges with their ground state (8 atoms, 54 k-points, 54-point k-mesh for the density and further k-points of its own for the field's response): 72 s on 4 vCPUs (AMD EPYC).", "phono3py and FourPhonon, phonon Boltzmann transport with three-phonon scattering and randomly sampled four-phonon processes, after a fit of force constants to given forces (8 atoms, 1,331 three-phonon q-points): 65 s on 16 vCPUs (AMD EPYC).", "Together these used 4.9 vCPU-hours."]}}